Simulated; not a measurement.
{"formula": "Hf2ON2", "space_group": "P1", "property": "point defect", "of": {"defect": "Hf vacancy", "site": ["Hf", "1a", 0.5329, 0.755, 0.7152]}, "method": {"name": "r²SCAN supercell at one k-point, searched from several starting structures in PBEsol, corrected for its size, and set against HSE06's band edges", "program": "VASP 6.6.1, with our DFT code for the band edges and the permittivity, and pydefect 0.10.1 for the correction"}, "notes": ["Charges from +4 to −4 were calculated, in a supercell of 80 atoms whose images lie 10.0 Å apart. There, at one mean-value k-point, away from Γ, VASP relaxed 68 defect structures with PBEsol, and then, with r²SCAN, the best at each charge that the defect held. A relaxation stops, often at its first step in the second functional, once it is predicted to gain under 4 meV more in the first or 8 meV in the second, and that gain is counted. One that runs out of steps may have up to 50 meV left. The size correction (after Kumagai and Oba) uses a static permittivity of 23 to 25 by axis. Of three sites it is on the one that is lowest at a charge of −4, by 0.36 and 1.32 eV in PBEsol. Its other charges were started only there, and on another site its levels may differ. Of the 16 sites that Hf has, only three were calculated.", "At a charge of −2 or above, the vacancy's holes can bond the anions around it in many ways. So further starting structures brought those anions together, or moved one towards the empty site. The most promising new structures, if any, were also relaxed in r²SCAN, and count where it finds them clearly lower. A still lower one isn't ruled out.", "N₂ and O₂ are taken as no richer than at 1000 K and 1 bar, and all else is at 0 K.", "The remaining notes are on the crystal's structure and ground state.", "The gap in r²SCAN is typically 20 to 30% too narrow, by our tests."], "caution": "Some of these results are doubtful; see the notes after them.", "values": {"host_band_gap_eV": 3.17, "stable_charges": null, "transition_levels": [{"charges": "-2/-4", "above_valence_band_eV": null, "below_conduction_band_eV": null}], "formation_energy_with_fermi_level_at_valence_band_top_eV": {"+4": 3.23, "+2": 4.77, "-2": null, "-3": 11.7, "-4": 12.88}, "formation_energy_with_fermi_level_in_mid_gap_eV": 6.54, "growth_for_these_energies": {"favours_the_defect": "most", "chemical_potentials_from_elements_at_0_K_eV": {"Hf": -3.0}, "in_equilibrium_with": ["N₂ gas at 1000 K and 1 bar", "solid Hf₃O₃N₂ from our own calculations"]}, "opposite_growth": {"chemical_potentials_from_elements_at_0_K_eV": {"Hf": -2.37}, "in_equilibrium_with": ["solid Hf₃O₃N₂ from our own calculations", "solid Hf₇N₈ from OQMD"], "adds_to_formation_energy_eV": 0.63}}, "structure": {"cell": {"a": 8.689, "b": 8.705, "c": 8.704, "alpha": 109.6, "beta": 109.45, "gamma": 109.24}, "sites": [["Hf", "1a", 0, 0, 0], ["Hf", "1a", 0.0036, 0.509, 0.5024], ["Hf", "1a", 0.0485, 0.2622, 0.7332], ["Hf", "1a", 0.2193, 0.4714, 0.1884], ["Hf", "1a", 0.2426, 0.21, 0.4716], ["Hf", "1a", 0.2614, 0.7278, 0.9696], ["Hf", "1a", 0.2842, 0.9717, 0.7633], ["Hf", "1a", 0.4716, 0.1842, 0.2251], ["Hf", "1a", 0.4976, 0.427, 0.9391], ["Hf", "1a", 0.5028, 0.9376, 0.4332], ["Hf", "1a", 0.5329, 0.755, 0.7152], ["Hf", "1a", 0.7135, 0.4679, 0.6879], ["Hf", "1a", 0.7543, 0.712, 0.4826], ["Hf", "1a", 0.7638, 0.2411, 0.983], ["Hf", "1a", 0.7929, 0.9817, 0.2628], ["Hf", "1a", 0.966, 0.6921, 0.2267], ["O", "1a", 0.2181, 0.737, 0.2147], ["O", "1a", 0.2675, 0.2728, 0.2509], ["O", "1a", 0.4764, 0.4942, 0.7071], ["O", "1a", 0.5198, 0.995, 0.7045], ["O", "1a", 0.7063, 0.6915, 0.2039], ["O", "1a", 0.7351, 0.9845, 0.0087], ["O", "1a", 0.7841, 0.9939, 0.5165], ["O", "1a", 0.9798, 0.4867, 0.7519], ["N", "1a", 0.0088, 0.2545, 0.4631], ["N", "1a", 0.023, 0.7732, 0.5079], ["N", "1a", 0.0232, 0.9498, 0.2317], ["N", "1a", 0.2067, 0.9504, 0.9643], ["N", "1a", 0.2442, 0.1803, 0.7019], ["N", "1a", 0.2885, 0.71, 0.7361], ["N", "1a", 0.2988, 0.4987, 0.9874], ["N", "1a", 0.4777, 0.6789, 0.4401], ["N", "1a", 0.4879, 0.1847, 0.4888], ["N", "1a", 0.5248, 0.9567, 0.2013], ["N", "1a", 0.5279, 0.2348, 0.0209], ["N", "1a", 0.7202, 0.4496, 0.4306], ["N", "1a", 0.7634, 0.4649, 0.9413], ["N", "1a", 0.7921, 0.7531, 0.7483], ["N", "1a", 0.9758, 0.2032, 0.9232], ["N", "1a", 0.9959, 0.4529, 0.2464]], "relaxed_in": "r²SCAN", "starting_structure": "a calculated one from the Materials Project"}, "ground_state": {"method": "r²SCAN", "program": "our DFT code", "energy_above_hull_meV_per_atom": 0, "magnetic_order": "none"}, "notes_on_the_results": {"notes": ["Aligned by the mean electrostatic potential, HSE06's valence-band top lies 0.46 eV below r²SCAN's, and its conduction-band bottom 0.25 eV above r²SCAN's, whose gap is 2.45 eV with the supercell's settings. These values leave out spin–orbit coupling, which hardly changes the ground state's gap. Unless it is said below, a deep level stays put while those edges move, so its depth changes by that edge's shift.", "The level (−2/−4) isn't given: a further hole may well be held like the one before it, but this method can't show how deeply.", "At a charge of −4, its 3 nearest N (at first 2.09 to 2.18 Å away) move about 0.2 Å outwards, and its 3 nearest O (at first 2.13 to 2.21 Å away) move about 0.25 Å outwards. At a charge of +2, one N atom nearby moves 1.7 Å, and then has 1 N at 1.13 Å. At a charge of +4, one N atom nearby moves 3.1 Å, into the empty site, and then has 2 N at 1.18 Å.", "The following capture's numbers are only for information, and aren't settled, since the energy of one of its two charges isn't. At a charge of +2 the defect can capture an electron from the conduction-band bottom, which frees 1.67 eV. The atoms then move, by 3.0 amu^½ Å in mass-weighted distance, and give 0.88 eV to phonons, so the emission peaks at 0.80 eV. Of that relaxation, 0.21 eV is the correction for the cell's size, mostly for the ions' polarisation beyond it. The motion and its forces are only those within the cell. By the forces that set off that motion, the phonons' mean energy is 101 meV, and so the Huang–Rhys factor is 8.7. That makes the band 0.70 eV wide at half its height in the cold, and 0.72 eV at 300 K. The two states' parabolas cross 0.18 eV up, which is the classical barrier to capture without light. Any error in HSE06's gap passes into these energies. This capture is at the level (+2/+1), 1.49 eV above the valence-band top and 1.67 eV below the conduction-band bottom. That isn't among the levels above, since the state at a charge of +1 misses being stable by 0.14 eV where it comes nearest. In that state, with one unpaired electron and 71% of the atoms' spin on two N, one N atom nearby moves 2.1 Å, and then has 1 N at 1.18 Å.", "These further numbers aren't settled. By r²SCAN's own states, at +4, +3, +2, +1, 0, −1, −2, −3 and −4, (−2/−3) lies 0.21 eV inside the valence band, and (+2/−4) lies 1.35 eV above the valence-band top.", "Whether a charge more positive than −2 is stable isn't known, since that turns on an energy that this method can't give.", "These numbers aren't settled, and are only for information. The charges that came out stable are +4, +2 and −4. With the Fermi level at the valence-band top, the formation energy came out at 4.09 eV at a charge of +3, 6.26 eV at +1, 8.32 eV at 0, 10.18 eV at −1 and 11.45 eV or less at −2. A bound isn't a run's energy, but that of the next charge with a weakly bound carrier added. Counted from the valence-band top, the runs put the level (+4/+2) at 0.77 eV and the level (+2/−4) at 1.35 eV.", "The size correction reaches 1.8 eV, so the energy at a charge of −4 is less sure. Only the nearest neighbours are listed, so longer bonds may be left out. HSE06 often makes so wide a gap too narrow, by a few tenths of an eV or, in the widest, by over 2 eV, so levels may lie further from one edge or both than is given, and one just inside the true gap may be missed. The edges' error also passes into the formation energies of charged states, and of those with a shallow or localised carrier.", "Another form of this crystal is 2 meV per atom lower, so this one may be unstable to a distortion that this supercell can't hold."], "on_the_method": {"known_error": "This sort of defect wasn't checked systematically, but donors' levels deeper than 0.1 eV were 0.4 eV from measured ones on average, and anion vacancies' 0.6 eV; formation energies were 0.5 eV off for Schottky and Frenkel pairs, nearly all in halides, and a like calculation of neutral oxygen vacancies was 0.8 eV off."}}, "run_times": {"this_property": ["Our DFT code, r²SCAN single point (40 atoms, 3×3×3 k-mesh): 23 s on 16 vCPUs (AMD EPYC).", "Our DFT code, HSE06 single point with band energies (40 atoms, 3×3×3 k-mesh, bands at 1 k-point): 13 min on 32 vCPUs (Intel Xeon).", "Our DFT code, r²SCAN single point with band energies (40 atoms, 48 k-points, bands at 4 k-points): 51 s on 16 vCPUs (AMD EPYC).", "Our DFT code, r²SCAN DFPT Γ-point phonons, permittivity and Born charges with their ground state (40 atoms, 3×3×3 k-mesh, further k-points of its own for the field's response): 11 min on 16 vCPUs (AMD EPYC).", "pydefect, finite-size charge corrections, 76 runs: 2 to 5 s each on 4 vCPUs (AMD EPYC), summing to 3.0 min.", "Its runs, timed or not, include those on the perfect crystal, and any on an element, but not those behind its hull of competing phases."]}}